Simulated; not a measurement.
{"series": "exchange with a surface group, as the crystal changes (reaction: GaCl₃(g) + H* → GaCl₂* + HCl(g); face: (0001); cover of the other sites: H)", "what_changes": "the crystal", "about": "These values are gathered from the members' own records, and the series may have further members that aren't given here. A pair of members is compared in the methods that have both. The methods disagree on it if two put it in opposite orders, each by more than any stated margin, and it's otherwise too close to tell if one is within that margin. Signs are counted likewise. A percentage is null where the mean size is within the margin. Agreement between methods doesn't show that they're right.", "quantities": [{"quantity": "the barrier from the lowest earlier minimum on the surface to the saddle, in eV", "methods_and_checks": ["Plane-wave PAW DFT on slabs in the DFT code, with no zero-point terms. A learned potential proposed the structures, r²SCAN+rVV10 converged them, and any other method is a single point on those. This sort of step hasn't been checked against measurements. Where 17 of our saddles' energies from the gas were set against experiments, mostly for small molecules on silicon and metals, r²SCAN+rVV10 was off by 0.38 eV on average (70% of their mean size), and too low in 16. On the same structures the error was 0.30 eV (55%) in rev-vdW-DF2, 0.28 eV (51%) in RPBE. RPBE has no dispersion term, so can put a state that dispersion binds, as it does a large adsorbed molecule, far too high. The methods' agreement is therefore also counted without it."], "members": [{"member": "AlN, at a surface Al atom, with one top atom in four uncovered", "note": "Its own record lists a doubt.", "r²SCAN+rVV10": 1.63, "HSE06-D3(BJ)": 1.61, "rev-vdW-DF2": 1.51, "RPBE": 1.57, "ωB97M-V": 1.96}, {"member": "GaN, at a surface Ga atom, with one top atom in four uncovered", "note": "Its own record lists a doubt.", "r²SCAN+rVV10": 1.62, "HSE06-D3(BJ)": 1.62, "rev-vdW-DF2": 1.49, "RPBE": 1.59, "ωB97M-V": 1.92}, {"member": "InN, at a surface In atom, with one top atom in four uncovered", "note": "No path was found."}], "agreement": {"margin": 0.03, "all methods but RPBE": {"on_each_member's_sign": {"agree": 2, "disagree": 0}, "on_each_pair's_order": {"agree": 0, "disagree": 0, "too_close_to_tell": 1}}, "all methods": {"on_each_member's_sign": {"agree": 2, "disagree": 0}, "on_each_pair's_order": {"agree": 0, "disagree": 0, "too_close_to_tell": 1}}, "HSE06-D3(BJ) against r²SCAN+rVV10": {"on_each_member's_sign": {"agree": 2, "disagree": 0}, "on_each_pair's_order": {"agree": 0, "disagree": 0, "too_close_to_tell": 1}, "mean_difference": -0.01, "mean_absolute_difference_as_percent_of_the_mean_size": 0.6, "mean_absolute_difference_in_changes_between_members_as_percent_of_their_mean_size": null}, "rev-vdW-DF2 against r²SCAN+rVV10": {"on_each_member's_sign": {"agree": 2, "disagree": 0}, "on_each_pair's_order": {"agree": 0, "disagree": 0, "too_close_to_tell": 1}, "mean_difference": -0.125, "mean_absolute_difference_as_percent_of_the_mean_size": 7.7, "mean_absolute_difference_in_changes_between_members_as_percent_of_their_mean_size": null}, "ωB97M-V against r²SCAN+rVV10": {"on_each_member's_sign": {"agree": 2, "disagree": 0}, "on_each_pair's_order": {"agree": 0, "disagree": 0, "too_close_to_tell": 1}, "mean_difference": 0.315, "mean_absolute_difference_as_percent_of_the_mean_size": 19.4, "mean_absolute_difference_in_changes_between_members_as_percent_of_their_mean_size": null}, "RPBE against r²SCAN+rVV10": {"on_each_member's_sign": {"agree": 2, "disagree": 0}, "on_each_pair's_order": {"agree": 0, "disagree": 0, "too_close_to_tell": 1}, "mean_difference": -0.045, "mean_absolute_difference_as_percent_of_the_mean_size": 2.8, "mean_absolute_difference_in_changes_between_members_as_percent_of_their_mean_size": null}}}, {"quantity": "the largest rise on the whole way from the reactants to the products, any desorption included, in eV", "methods_and_checks": ["Plane-wave PAW DFT on slabs in the DFT code, with no zero-point terms. A learned potential proposed the structures, r²SCAN+rVV10 converged them, and any other method is a single point on those. This sort of step hasn't been checked against measurements. Where 17 of our saddles' energies from the gas were set against experiments, mostly for small molecules on silicon and metals, r²SCAN+rVV10 was off by 0.38 eV on average (70% of their mean size), and too low in 16. On the same structures the error was 0.30 eV (55%) in rev-vdW-DF2, 0.28 eV (51%) in RPBE. RPBE has no dispersion term, so can put a state that dispersion binds, as it does a large adsorbed molecule, far too high. The methods' agreement is therefore also counted without it."], "members": [{"member": "AlN, at a surface Al atom, with one top atom in four uncovered", "note": "Its own record lists a doubt.", "r²SCAN+rVV10": 1.63, "HSE06-D3(BJ)": 1.61, "rev-vdW-DF2": 1.51, "RPBE": 1.57, "ωB97M-V": 1.96}, {"member": "GaN, at a surface Ga atom, with one top atom in four uncovered", "note": "Its own record lists a doubt.", "r²SCAN+rVV10": 1.62, "HSE06-D3(BJ)": 1.62, "rev-vdW-DF2": 1.49, "RPBE": 1.59, "ωB97M-V": 1.92}, {"member": "InN, at a surface In atom, with one top atom in four uncovered", "note": "No path was found."}], "agreement": {"margin": 0.03, "all methods but RPBE": {"on_each_member's_sign": {"agree": 2, "disagree": 0}, "on_each_pair's_order": {"agree": 0, "disagree": 0, "too_close_to_tell": 1}}, "all methods": {"on_each_member's_sign": {"agree": 2, "disagree": 0}, "on_each_pair's_order": {"agree": 0, "disagree": 0, "too_close_to_tell": 1}}, "HSE06-D3(BJ) against r²SCAN+rVV10": {"on_each_member's_sign": {"agree": 2, "disagree": 0}, "on_each_pair's_order": {"agree": 0, "disagree": 0, "too_close_to_tell": 1}, "mean_difference": -0.01, "mean_absolute_difference_as_percent_of_the_mean_size": 0.6, "mean_absolute_difference_in_changes_between_members_as_percent_of_their_mean_size": null}, "rev-vdW-DF2 against r²SCAN+rVV10": {"on_each_member's_sign": {"agree": 2, "disagree": 0}, "on_each_pair's_order": {"agree": 0, "disagree": 0, "too_close_to_tell": 1}, "mean_difference": -0.125, "mean_absolute_difference_as_percent_of_the_mean_size": 7.7, "mean_absolute_difference_in_changes_between_members_as_percent_of_their_mean_size": null}, "ωB97M-V against r²SCAN+rVV10": {"on_each_member's_sign": {"agree": 2, "disagree": 0}, "on_each_pair's_order": {"agree": 0, "disagree": 0, "too_close_to_tell": 1}, "mean_difference": 0.315, "mean_absolute_difference_as_percent_of_the_mean_size": 19.4, "mean_absolute_difference_in_changes_between_members_as_percent_of_their_mean_size": null}, "RPBE against r²SCAN+rVV10": {"on_each_member's_sign": {"agree": 2, "disagree": 0}, "on_each_pair's_order": {"agree": 0, "disagree": 0, "too_close_to_tell": 1}, "mean_difference": -0.045, "mean_absolute_difference_as_percent_of_the_mean_size": 2.8, "mean_absolute_difference_in_changes_between_members_as_percent_of_their_mean_size": null}}}, {"quantity": "the saddle's energy from the gas, in eV", "methods_and_checks": ["Plane-wave PAW DFT on slabs in the DFT code, with no zero-point terms. A learned potential proposed the structures, r²SCAN+rVV10 converged them, and any other method is a single point on those. This sort of step hasn't been checked against measurements. Where 17 of our saddles' energies from the gas were set against experiments, mostly for small molecules on silicon and metals, r²SCAN+rVV10 was off by 0.38 eV on average (70% of their mean size), and too low in 16. On the same structures the error was 0.30 eV (55%) in rev-vdW-DF2, 0.28 eV (51%) in RPBE. RPBE has no dispersion term, so can put a state that dispersion binds, as it does a large adsorbed molecule, far too high. The methods' agreement is therefore also counted without it."], "members": [{"member": "AlN, at a surface Al atom, with one top atom in four uncovered", "note": "Its own record lists a doubt.", "r²SCAN+rVV10": -0.54, "HSE06-D3(BJ)": -0.72, "rev-vdW-DF2": -0.42, "RPBE": 0.53, "ωB97M-V": -0.2}, {"member": "GaN, at a surface Ga atom, with one top atom in four uncovered", "note": "Its own record lists a doubt.", "r²SCAN+rVV10": -0.06, "HSE06-D3(BJ)": -0.2, "rev-vdW-DF2": 0.06, "RPBE": 1.07, "ωB97M-V": 0.28}, {"member": "InN, at a surface In atom, with one top atom in four uncovered", "note": "No path was found."}], "agreement": {"margin": 0.03, "all methods but RPBE": {"on_each_member's_sign": {"agree": 1, "disagree": 1}, "on_each_pair's_order": {"agree": 1, "disagree": 0}}, "all methods": {"on_each_member's_sign": {"agree": 0, "disagree": 2}, "on_each_pair's_order": {"agree": 1, "disagree": 0}}, "HSE06-D3(BJ) against r²SCAN+rVV10": {"on_each_member's_sign": {"agree": 2, "disagree": 0}, "on_each_pair's_order": {"agree": 1, "disagree": 0}, "mean_difference": -0.16, "mean_absolute_difference_as_percent_of_the_mean_size": 53.3, "mean_absolute_difference_in_changes_between_members_as_percent_of_their_mean_size": 8.3}, "rev-vdW-DF2 against r²SCAN+rVV10": {"on_each_member's_sign": {"agree": 1, "disagree": 1}, "on_each_pair's_order": {"agree": 1, "disagree": 0}, "mean_difference": 0.12, "mean_absolute_difference_as_percent_of_the_mean_size": 40.0, "mean_absolute_difference_in_changes_between_members_as_percent_of_their_mean_size": 0.0}, "ωB97M-V against r²SCAN+rVV10": {"on_each_member's_sign": {"agree": 1, "disagree": 1}, "on_each_pair's_order": {"agree": 1, "disagree": 0}, "mean_difference": 0.34, "mean_absolute_difference_as_percent_of_the_mean_size": 113.3, "mean_absolute_difference_in_changes_between_members_as_percent_of_their_mean_size": 0.0}, "RPBE against r²SCAN+rVV10": {"on_each_member's_sign": {"agree": 0, "disagree": 2}, "on_each_pair's_order": {"agree": 1, "disagree": 0}, "mean_difference": 1.1, "mean_absolute_difference_as_percent_of_the_mean_size": 366.7, "mean_absolute_difference_in_changes_between_members_as_percent_of_their_mean_size": 12.5}}}, {"quantity": "the adsorption energy, in eV", "methods_and_checks": ["Plane-wave PAW DFT on slabs in the DFT code, with no zero-point terms. A learned potential proposed the structures, r²SCAN+rVV10 converged them, and any other method is a single point on those. This sort of step hasn't been checked against measurements. Where 17 of our saddles' energies from the gas were set against experiments, mostly for small molecules on silicon and metals, r²SCAN+rVV10 was off by 0.38 eV on average (70% of their mean size), and too low in 16. On the same structures the error was 0.30 eV (55%) in rev-vdW-DF2, 0.28 eV (51%) in RPBE. RPBE has no dispersion term, so can put a state that dispersion binds, as it does a large adsorbed molecule, far too high. The methods' agreement is therefore also counted without it."], "members": [{"member": "AlN, at a surface Al atom, with one top atom in four uncovered", "note": "Its own record lists a doubt.", "r²SCAN+rVV10": -2.17, "HSE06-D3(BJ)": -2.34, "rev-vdW-DF2": -1.93, "RPBE": -1.04, "ωB97M-V": -2.16}, {"member": "GaN, at a surface Ga atom, with one top atom in four uncovered", "note": "Its own record lists a doubt.", "r²SCAN+rVV10": -1.68, "HSE06-D3(BJ)": -1.83, "rev-vdW-DF2": -1.43, "RPBE": -0.52, "ωB97M-V": -1.63}, {"member": "InN, at a surface In atom, with one top atom in four uncovered", "note": "Its own record lists a doubt. A deeper minimum, in which a bond had already parted, isn't counted.", "r²SCAN+rVV10": -1.73, "HSE06-D3(BJ)": -1.87, "rev-vdW-DF2": -1.49, "RPBE": -0.71, "ωB97M-V": -1.68}], "agreement": {"margin": 0.03, "all methods but RPBE": {"on_each_member's_sign": {"agree": 3, "disagree": 0}, "on_each_pair's_order": {"agree": 3, "disagree": 0}}, "all methods": {"on_each_member's_sign": {"agree": 3, "disagree": 0}, "on_each_pair's_order": {"agree": 3, "disagree": 0}}, "HSE06-D3(BJ) against r²SCAN+rVV10": {"on_each_member's_sign": {"agree": 3, "disagree": 0}, "on_each_pair's_order": {"agree": 3, "disagree": 0}, "mean_difference": -0.153, "mean_absolute_difference_as_percent_of_the_mean_size": 8.2, "mean_absolute_difference_in_changes_between_members_as_percent_of_their_mean_size": 6.1}, "rev-vdW-DF2 against r²SCAN+rVV10": {"on_each_member's_sign": {"agree": 3, "disagree": 0}, "on_each_pair's_order": {"agree": 3, "disagree": 0}, "mean_difference": 0.243, "mean_absolute_difference_as_percent_of_the_mean_size": 13.1, "mean_absolute_difference_in_changes_between_members_as_percent_of_their_mean_size": 2.0}, "ωB97M-V against r²SCAN+rVV10": {"on_each_member's_sign": {"agree": 3, "disagree": 0}, "on_each_pair's_order": {"agree": 3, "disagree": 0}, "mean_difference": 0.0367, "mean_absolute_difference_as_percent_of_the_mean_size": 2.0, "mean_absolute_difference_in_changes_between_members_as_percent_of_their_mean_size": 8.2}, "RPBE against r²SCAN+rVV10": {"on_each_member's_sign": {"agree": 3, "disagree": 0}, "on_each_pair's_order": {"agree": 3, "disagree": 0}, "mean_difference": 1.1, "mean_absolute_difference_as_percent_of_the_mean_size": 59.3, "mean_absolute_difference_in_changes_between_members_as_percent_of_their_mean_size": 28.6}}}, {"quantity": "the reaction energy, in eV", "methods_and_checks": ["Plane-wave PAW DFT on slabs in the DFT code, with no zero-point terms. A learned potential proposed the structures, r²SCAN+rVV10 converged them, and any other method is a single point on those. This sort of step hasn't been checked against measurements. Where 17 of our saddles' energies from the gas were set against experiments, mostly for small molecules on silicon and metals, r²SCAN+rVV10 was off by 0.38 eV on average (70% of their mean size), and too low in 16. On the same structures the error was 0.30 eV (55%) in rev-vdW-DF2, 0.28 eV (51%) in RPBE. RPBE has no dispersion term, so can put a state that dispersion binds, as it does a large adsorbed molecule, far too high. The methods' agreement is therefore also counted without it."], "members": [{"member": "AlN, at a surface Al atom, with one top atom in four uncovered", "note": "Other bonds changed too, so its value isn't this step's."}, {"member": "GaN, at a surface Ga atom, with one top atom in four uncovered", "note": "Its own record lists a doubt.", "r²SCAN+rVV10": -0.95, "HSE06-D3(BJ)": -1.17, "rev-vdW-DF2": -0.9, "RPBE": -0.26, "ωB97M-V": -0.95}, {"member": "InN, at a surface In atom, with one top atom in four uncovered", "note": "Its own record lists a doubt. A deeper minimum, in which a bond had already parted, isn't counted.", "r²SCAN+rVV10": -1.15, "HSE06-D3(BJ)": -1.32, "rev-vdW-DF2": -1.06, "RPBE": -0.52, "ωB97M-V": -1.1}], "agreement": {"margin": 0.03, "all methods but RPBE": {"on_each_member's_sign": {"agree": 2, "disagree": 0}, "on_each_pair's_order": {"agree": 1, "disagree": 0}}, "all methods": {"on_each_member's_sign": {"agree": 2, "disagree": 0}, "on_each_pair's_order": {"agree": 1, "disagree": 0}}, "HSE06-D3(BJ) against r²SCAN+rVV10": {"on_each_member's_sign": {"agree": 2, "disagree": 0}, "on_each_pair's_order": {"agree": 1, "disagree": 0}, "mean_difference": -0.195, "mean_absolute_difference_as_percent_of_the_mean_size": 18.6, "mean_absolute_difference_in_changes_between_members_as_percent_of_their_mean_size": 25.0}, "rev-vdW-DF2 against r²SCAN+rVV10": {"on_each_member's_sign": {"agree": 2, "disagree": 0}, "on_each_pair's_order": {"agree": 1, "disagree": 0}, "mean_difference": 0.07, "mean_absolute_difference_as_percent_of_the_mean_size": 6.7, "mean_absolute_difference_in_changes_between_members_as_percent_of_their_mean_size": 20.0}, "ωB97M-V against r²SCAN+rVV10": {"on_each_member's_sign": {"agree": 2, "disagree": 0}, "on_each_pair's_order": {"agree": 1, "disagree": 0}, "mean_difference": 0.025, "mean_absolute_difference_as_percent_of_the_mean_size": 2.4, "mean_absolute_difference_in_changes_between_members_as_percent_of_their_mean_size": 25.0}, "RPBE against r²SCAN+rVV10": {"on_each_member's_sign": {"agree": 2, "disagree": 0}, "on_each_pair's_order": {"agree": 1, "disagree": 0}, "mean_difference": 0.66, "mean_absolute_difference_as_percent_of_the_mean_size": 62.9, "mean_absolute_difference_in_changes_between_members_as_percent_of_their_mean_size": 30.0}}}]}